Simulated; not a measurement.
{"formula": "La3Ge2", "space_group": "P4/mbm", "property": "a calculation that gave no result", "of": {"calculation": "magnetocrystalline anisotropy", "settings": {"functional": "r2SCAN", "self-consistent": false}}, "method": {"name": "magnetocrystalline anisotropy, for the crystal as relaxed in r²SCAN", "program": "dft"}, "caution": "The crystal's structure or ground state is in some doubt; see the notes after the results.", "structure": {"cell": {"a": 8.053, "c": 4.469}, "sites": [["La", "2a", 0, 0, 0], ["La", "4h", 0.1739, 0.6739, 0.5], ["Ge", "4g", 0.3837, 0.8837, 0]], "relaxed_in": "r²SCAN", "starting_structure": "a calculated one from the Alexandria database"}, "ground_state": {"method": "r²SCAN", "program": "dft", "energy_above_hull_meV_per_atom": 68, "magnetic_order": "ferromagnetic", "kind_of_order_is_decided_in_this_method": false}, "notes_on_the_results": {"notes": ["The anisotropy is not settled, since the spins' response to spin–orbit coupling could not be solved.", "The remaining notes are on the crystal's structure and ground state.", "The magnetic order is undecided, since a rougher run with opposed spins, which are slight within the atomic spheres, ended near or below parallel spins and wasn't followed up. DFT often gives a metal weak moments that the real one lacks, so this one's may not be real."]}, "run_times": {"this_calculation": ["r²SCAN single point with force-theorem magnetic anisotropy, stopped by an error (10 atoms, 225 k-points, spin-polarised): 90 s on 16 vCPUs (AMD EPYC)."]}}